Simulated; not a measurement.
{"formula": "CsY2InSe4", "space_group": "P-6m2", "property": "band gap", "method": {"name": "HSE06, without phonons or spin–orbit coupling, but for the values that name the coupling", "program": "dft", "known_error": "In our tests on 150 semiconductors to which it gave 1 to 4 eV, HSE06 missed the measured gap by 0.3 eV on average, and was up to about 1 eV too narrow in ionic ones."}, "values": {"band_gap_eV": 1.83, "gap_type": "indirect", "valence_top_at": "A", "conduction_bottom_at": "M", "least_direct_gap_eV": 2.63, "least_direct_gap_at": "A", "band_gap_with_spin_orbit_eV": 1.8}, "structure": {"cell": {"a": 4.156, "c": 16.01}, "sites": [["Cs", "1a", 0, 0, 0], ["Y", "2h", "1/3", "2/3", 0.2612], ["In", "1f", "2/3", "1/3", 0.5], ["Se", "2g", 0, 0, 0.3606], ["Se", "2i", "2/3", "1/3", 0.1627]], "relaxed_in": "r²SCAN+rVV10", "starting_structure": "a calculated one from the Open Quantum Materials Database"}, "ground_state": {"method": "r²SCAN+rVV10", "program": "dft", "energy_above_hull_meV_per_atom": 36, "band_gap_eV": 1.44, "magnetic_order": "none"}, "notes_on_the_results": {"notes": ["The gap with spin–orbit coupling is HSE06's, less the 0.03 eV that the coupling takes from the gap in r²SCAN on this structure."]}, "run_times": {"this_property": ["HSE06 single point with band energies (8 atoms, 98 k-points, bands at 5 k-points): 98 s on 16 vCPUs (Intel Xeon).", "r²SCAN single point, 2 runs (8 atoms): 10 s (72 k-points) and 18 s (243 k-points) on 4 vCPUs (Intel Xeon).", "r²SCAN single point with band energies, 2 runs (8 atoms, 72 k-points): 18 s (bands at 29 k-points) and 26 s (bands at 48 k-points) on 4 vCPUs (Intel Xeon).", "r²SCAN+SOC single point with band energies (8 atoms, 72 k-points, with a search for the band edges over many further k-points): 34 s on 16 vCPUs (Intel Xeon).", "Together these used 40 vCPU-minutes.", "Of these, the runs added for a study of the band edges with spin–orbit coupling (methods run: r²SCAN, r²SCAN+SOC) used 14 vCPU-minutes.", "A calculation may also rest on runs that weren't added for it."]}}